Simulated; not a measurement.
{"formula": "TiRuPtCu", "space_group": "Pmmm", "property": "electric field gradients and quadrupole couplings", "method": {"name": "r²SCAN", "program": "dft", "known_error": "These runs use the DFT code's usual PAW data, as the ground state did."}, "notes": ["The gradients are for atoms at rest. Vzz is the tensor's principal value of largest size. A coupling is the size of eQVzz/h, for the isotope's tabulated quadrupole moment Q (Stone, IAEA, INDC(NDS)-0833, 2021).", "Spin–orbit coupling is left out, which can move the gradients at and beside Pt. In our tests it moved some heavy elements' by next to nothing, and Bi's in Bi₂Se₃ by over half.", "We haven't compared a gradient at Pt with measurement, so the known error doesn't cover it.", "The gradients are those of the magnetic state, whose order, uneven filling of the orbitals or slight distortion can give a site a gradient or an asymmetry that the structure's symmetry forbids. Where it makes a site's atoms differ, the largest is given. An NQR line leaves out the hyperfine field of that order, which would split it.", "The remaining notes are on the crystal's structure and ground state.", "The magnetic orders were compared without spin–orbit coupling, which is strong on Ru, and can change which is lowest."], "caution": "Some of these results are doubtful; see the notes after them.", "values": {"sites": {"Ti": {"Vzz_1e21_V_per_m2": -1.39, "asymmetry": 0.45, "isotope": "49Ti", "quadrupole_coupling_size_MHz": 8.33, "highest_NQR_line_MHz": 1.75}, "Ru": {"Vzz_1e21_V_per_m2": -8.11, "asymmetry": 0.53, "isotope": "101Ru", "quadrupole_coupling_size_MHz": 90.2, "highest_NQR_line_MHz": 25.8}, "Pt": {"Vzz_1e21_V_per_m2": 16.7, "asymmetry": 0.13, "Vzz_axis": "along a"}, "Cu": {"Vzz_1e21_V_per_m2": -1.53, "asymmetry": 0.2, "isotope": "63Cu", "quadrupole_coupling_size_MHz": 8.13, "highest_NQR_line_MHz": 4.09}}}, "structure": {"cell": {"a": 3.51, "b": 3.868, "c": 4.065}, "sites": [["Ti", "1a", 0, 0, 0], ["Ru", "1f", 0.5, 0.5, 0], ["Pt", "1d", 0.5, 0, 0.5], ["Cu", "1g", 0, 0.5, 0.5]], "relaxed_in": "r²SCAN", "starting_structure": "a calculated one from the Alexandria database"}, "ground_state": {"method": "r²SCAN", "program": "dft", "energy_above_hull_meV_per_atom": 94, "magnetic_order": "ferromagnetic"}, "notes_on_the_results": {"notes": ["By Löwdin's projections in the DFT code, Pt's d orbitals hold 8.98 electrons, and dxy + dx²−y² − (dxz + dyz)/2 − dz² is −0.07, with z along the axis of Vzz. These counts move charge from anions to cations, so they compare only between sites with like neighbours, and to about 0.03 electron. A positive imbalance makes Vzz more positive, but uneven p orbitals, which aren't counted, often outweigh it.", "The gradient at Pt is what is left of large parts that cancel.", "At Ti, Ru and Cu, a coarser mesh of k-points may change the gradient by up to a quarter, or by 0.04 × 10²¹ V/m² where it is small.", "The remaining notes are on the crystal's structure and ground state.", "DFT often gives a metal weak moments that the real one lacks, so this one's may not be real."]}, "run_times": {"this_property": ["r²SCAN single point with electric field gradients (4 atoms, 18,354 k-points, spin-polarised): 2.9 min on 16 vCPUs (Intel Xeon).", "r²SCAN single point with electric field gradients on a coarser k-mesh as a check (4 atoms, 7,140 k-points, spin-polarised): 52 s on 16 vCPUs (Intel Xeon).", "r²SCAN single point (4 atoms, 3,744 k-points, spin-polarised): 39 s on 16 vCPUs (Intel Xeon).", "Together these used 70 vCPU-minutes."]}}